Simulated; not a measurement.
{"formula": "LaPdBi", "space_group": "F-43m", "property": "second-order optical susceptibility", "method": {"name": "r²SCAN perturbation theory to third order, for the electrons at low frequency with the ions held, on the structure from r²SCAN+rVV10", "program": "The DFT code, with our own scripts for the figures over directions", "known_error": "In our tests on CdTe, ZnGeP₂, GaAs and ZnO, whose gaps in r²SCAN are under 1.5 eV, the largest entries were 1.2, 1.2, 1.35 and 3.2 times those measured with infrared light (ZnO's by Zu et al., arXiv:2304.14532), and a smaller entry was far rougher."}, "notes": ["The response has local fields but no excitons, and keeps r²SCAN's own gap, which is about 0.4 eV on its k-mesh, though a mesh can miss the band edges.", "d is half of χ⁽²⁾, in Voigt's notation with x, y and z along a, b and c. Symmetry, and Kleinman's at low frequency, gives the entries that aren't listed, and all change sign in the inverted crystal.", "A powder's d is Kurtz and Perry's root mean square over orientations, which ignores phase matching. The largest d is a size, without its sign.", "A direction in square brackets is a lattice vector's.", "If spin–orbit coupling, which this response leaves out, makes the real gap narrower than r²SCAN's is without it, the electrons' response is probably larger, and if it closes or inverts the gap these values don't hold.", "The tests that give the known error had no compound of Bi.", "The remaining notes are on the crystal's structure and ground state.", "The ground state's two gaps alone don't show whether spin–orbit coupling has inverted the bands.", "Without spin–orbit coupling, the gap in r²SCAN+rVV10 of a compound of Pb, Bi or Po can be far wider than the real one, as it is in PbTe and Bi₂Te₃.", "With spin–orbit coupling a gap in r²SCAN+rVV10 is usually too narrow, unless the bands are inverted, so it needn't be nearer the real one than the gap without."], "values": {"powder_d_pm_per_V": 458, "largest_d_with_pump_and_harmonic_polarised_alike_pm_per_V": 626, "light_polarised_for_that_d": "along [111]", "d_pm_per_V": {"d14": -542}, "refractive_index": 4.349, "miller_ratio_pm_per_V": 0.08}, "structure": {"cell": {"a": 6.888}, "sites": [["La", "4a", 0, 0, 0], ["Pd", "4c", 0.25, 0.25, 0.25], ["Bi", "4b", 0.5, 0.5, 0.5]], "relaxed_in": "r²SCAN+rVV10", "starting_structure": "a calculated one from the Materials Project"}, "ground_state": {"method": "r²SCAN+rVV10", "program": "dft", "energy_above_hull_meV_per_atom": 0, "magnetic_order": "none"}, "notes_on_the_results": {"notes": ["Miller's ratio is the powder's d over the cube of the mean linear susceptibility. The run bounds its own numerical error at 0.30 pm/V in an entry of d."]}, "run_times": {"this_property": ["r²SCAN DFPT Raman tensors and χ⁽²⁾ with their ground state (3 atoms, 5×5×5 k-mesh, 11×11×11 k-mesh for the density and further k-points of its own for the field's response): 69 s on 16 vCPUs (AMD EPYC)."]}}